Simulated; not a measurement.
{"formula": "FeAsTe", "space_group": "P2_1", "property": "orbital make-up of the electronic states", "method": {"name": "r²SCAN, with Löwdin's projections of the states", "program": "our DFT code", "known_error": "In our tests on 61 crystals, our DFT code and VASP agreed within 0.05 eV on a centre and 1 point on a share nine times in ten, but another choice of orbitals often changes a share by 10 to 60% of itself, and typically moves a centre by 0.1 eV, or by 0.3 for an early metal's d and 0.7 for a metal's p."}, "notes": ["Our DFT code projects the states on free atoms' orbitals, made orthogonal by Löwdin's method, and our own script averages over energy, so counts and shares are approximate.", "A shell's centre is the mean energy of the middle 80% of its filled states, over all its element's atoms, and its marks are the means around their 10% and 90% points. Its count includes its share of the bonds, so a formally empty shell has one too.", "Energies are from the valence-band top, and states are counted down to −12 eV, or −17 for As 4s, As 4p, Te 5s and Te 5p. A shell may have gaps between its marks, so its centre is a mean and needn't be a level. Weight in a distant band can pull a mark far out, and the centre too.", "The shares of the highest filled and the lowest empty state are means over any states that are degenerate with them. Those within 0.3 eV can differ, since a flatter band nearby can outweigh that state.", "The rest of the states lies in shells that aren't named, such as most elements' outer s, or in no orbital, as between the atoms. Most metals' empty p shells aren't projected on, so their neighbours' counts and shares take in part of that weight.", "These states are calculated without spin–orbit coupling, which would split Te 5p."], "caution": "The crystal's structure or ground state is in some doubt; see the notes after the results.", "values": {"filled_shells": {"Fe 3d": {"electrons_per_atom": 7.1, "centre_eV": -1.26, "lower_mark_eV": -3.5, "upper_mark_eV": -0.3}, "As 4s": {"electrons_per_atom": 1.7, "centre_eV": -10.69, "lower_mark_eV": -12.9, "upper_mark_eV": -6.7}, "As 4p": {"electrons_per_atom": 3.5, "centre_eV": -3.12, "lower_mark_eV": -6.8, "upper_mark_eV": -0.9}, "Te 5s": {"electrons_per_atom": 1.8, "centre_eV": -11.8, "lower_mark_eV": -13.7, "upper_mark_eV": -7.3}, "Te 5p": {"electrons_per_atom": 4.0, "centre_eV": -3.78, "lower_mark_eV": -7.2, "upper_mark_eV": -1.1}}, "shares_within_0.3_eV_of_the_valence_band_top_percent": {"Fe 3d": 80, "Te 5p": 9, "As 4p": 7, "the rest": 3}, "shares_within_0.3_eV_of_the_conduction_band_bottom_percent": {"Fe 3d": 70, "Te 5p": 15, "As 4p": 9, "Te 5s": 2, "As 4s": 2, "the rest": 2}, "shares_of_the_highest_filled_state_percent": {"Fe 3d": 71, "Te 5p": 12, "As 4p": 12, "As 4s": 1, "the rest": 4}, "shares_of_the_lowest_empty_state_percent": {"Fe 3d": 68, "Te 5p": 15, "As 4p": 13, "the rest": 3}}, "structure": {"cell": {"a": 6.184, "b": 6.108, "c": 6.241, "beta": 113.7}, "sites": [["Fe", "2a", 0.2188, 0, 0.4703], ["Fe", "2a", 0.2324, 0.5022, 0.953], ["As", "2a", 0.1463, 0.6516, 0.5842], ["As", "2a", 0.3545, 0.1451, 0.871], ["Te", "2a", 0.1577, 0.871, 0.0768], ["Te", "2a", 0.3511, 0.3747, 0.3798]], "relaxed_in": "r²SCAN", "starting_structure": "a calculated one from the Alexandria database"}, "ground_state": {"method": "r²SCAN", "program": "our DFT code", "energy_above_hull_meV_per_atom": 78, "magnetic_order": "none"}, "notes_on_the_results": {"notes": ["The remaining notes are on the crystal's structure and ground state.", "The crystal lies 78 meV per atom above another structure of this formula, one from the Materials Project in space group P2_1/c.", "Without spin–orbit coupling, a narrow gap in r²SCAN of a compound of Sb, Te, Hg or Tl can be too wide as well as too narrow."]}, "run_times": {"this_property": ["Our DFT code, r²SCAN single point with density of states (12 atoms, 5×5×5 k-mesh, 900-point k-mesh for the density of states): 94 s on 16 vCPUs (AMD EPYC)."]}}